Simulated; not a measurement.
{"formula": "Mg2NiAg", "space_group": "P4/mmm", "property": "plasma frequency and Fermi velocity", "method": {"name": "r²SCAN", "program": "The DFT code and BoltzTraP2 26.3.1", "known_error": "In our tests on 28 metals, its plasma frequencies missed the measured ones by 13% in the median and were mostly too high, most of all in the magnets Fe and FeSn, at 1.7 and 2.6 times the measured."}, "notes": ["BoltzTraP2 interpolated the bands from 294 irreducible k-points. The sums over the Fermi surface are at 300 K, without spin–orbit coupling. The plasma frequency is Drude's, unscreened. All electrons are taken to have one mean free path λ, which isn't calculated. Correlations that make electrons heavier are left out.", "These are the figures of the magnetic order that is given, and can change much with that order."], "caution": "The crystal's structure or ground state is in some doubt; see the notes after the results.", "structure": {"cell": {"a": 4.497, "c": 3.149}, "sites": [["Mg", "2e", 0, 0.5, 0.5], ["Ni", "1a", 0, 0, 0], ["Ag", "1c", 0.5, 0.5, 0]], "relaxed_in": "r²SCAN", "starting_structure": "a calculated one from the Alexandria database"}, "values": {"plasma_frequency_eV": 6.78, "rms_fermi_velocity_1e5_m_per_s": 8.11, "resistivity_times_mean_free_path_1e-16_ohm_m2": 9.34, "lowest_plasma_frequency_eV": 5.95, "highest_plasma_frequency_eV": 7.17, "resistivity_times_mean_free_path_along_best_axis_1e-16_ohm_m2": 8.29, "resistivity_times_mean_free_path_along_worst_axis_1e-16_ohm_m2": 12.5, "spin_polarisation_of_current_percent": 23}, "ground_state": {"method": "r²SCAN", "program": "dft", "energy_above_hull_meV_per_atom": 86, "magnetic_order": "ferromagnetic", "kind_of_order_is_decided_in_this_method": false}, "notes_on_the_results": {"notes": ["The plasma frequency is 7.17 eV in the ab plane and 5.95 along c, with a root mean square of 6.78.", "The resistivity times λ is 8.29 × 10⁻¹⁶ Ω m² in the ab plane and 12.5 along c, with a harmonic mean of 9.34.", "The mean plasma frequency is 5.32 eV for the majority spin and 4.21 eV for the minority spin, which add in squares. In these sums the two spins have 0.18 and 0.25 states per eV and atom, with root-mean-square velocities of 9.76 and 6.63 × 10⁵ m/s. With one relaxation time, the current's spin polarisation is 23%, in favour of the majority spin.", "The remaining notes are on the crystal's structure and ground state.", "Another structure of this formula, one built by analogy with a form of Mg₂PdAg, in space group P4/mmm too but with its atoms arranged differently, lies 42 meV per atom below the crystal.", "The magnetic order is undecided, since the lowest states are too close to rank with confidence. DFT often gives a metal weak moments that the real one lacks, so this one's may not be real."]}, "run_times": {"this_property": ["r²SCAN single point with band energies, 3 runs (4 atoms, 3,328 k-points, spin-polarised): from 15 s (bands at 294 k-points) to 19 s (bands at 125 k-points) on 16 vCPUs (Intel Xeon), summing to 51 s.", "BoltzTraP2, band interpolation and Boltzmann transport, 2 runs (4 atoms, 6 bands): 12 s (125 irreducible k-points) and 13 s (294 irreducible k-points) on 4 vCPUs (AMD EPYC).", "Together these used 15 vCPU-minutes."]}}